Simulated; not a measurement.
{"formula": "Li3BO3", "space_group": "P2_1/c", "property": "point defect", "of": {"defect": "Ce on Li's site", "site": ["Li", "4e", 0.0087, 0.2324, 0.4826]}, "method": {"name": "HSE06 supercell at one k-point, with the atoms held where r²SCAN left them after a search in PBEsol, and corrected for its size", "program": "VASP 6.6.1, with our DFT code for the band gap and the permittivities, and pydefect 0.10.1 for the correction", "known_error": "Levels of a 4f shell weren't checked against measurement, but in r²SCAN Eu's lay 1.1 and 2.9 eV nearer the valence band, in two crystals, than an empirical model of spectra puts them."}, "notes": ["Where Ce has a partly filled d or f shell, its levels are less sure, since its structures and spins come from semilocal functionals, and a hybrid too can misplace such a shell. Spin–orbit coupling is left out, though it is strong in the f shell of Ce.", "Each charge's spin was chosen at a k-point that splits degenerate levels, and in PBEsol unless another came close there, so a higher one may be the true one. Only the nearest neighbours are listed, so longer bonds may be left out.", "The remaining notes are on the crystal's structure and ground state.", "The gap in r²SCAN is typically 20 to 30% too narrow, by our tests."], "caution": "Some of these results are doubtful; see the notes after them.", "structure": {"cell": {"a": 3.24, "b": 9.143, "c": 8.272, "beta": 101}, "sites": [["Li", "4e", 0.0087, 0.2324, 0.4826], ["Li", "4e", 0.2239, 0.0231, 0.8879], ["Li", "4e", 0.4076, 0.5729, 0.8671], ["B", "4e", 0.302, 0.1861, 0.2458], ["O", "4e", 0.1363, 0.1736, 0.7215], ["O", "4e", 0.2725, 0.0935, 0.1118], ["O", "4e", 0.4728, 0.1375, 0.4015]], "relaxed_in": "r²SCAN", "starting_structure": "a measured one from the Crystallography Open Database"}, "values": {"host_band_gap_eV": 7.27, "stable_charges": [3, 2, 1, 0, -2], "transition_levels": [{"charges": "+3/+2", "above_valence_band_eV": 0.65, "below_conduction_band_eV": 6.62}, {"charges": "+2/+1", "above_valence_band_eV": 4.86, "below_conduction_band_eV": 2.41}, {"charges": "+1/0", "above_valence_band_eV": 5.02, "below_conduction_band_eV": 2.25}, {"charges": "0/-2", "above_valence_band_eV": 6.36, "below_conduction_band_eV": 0.91}]}, "ground_state": {"method": "r²SCAN", "program": "our DFT code", "energy_above_hull_meV_per_atom": 0, "magnetic_order": "none"}, "notes_on_the_results": {"notes": ["Charges from +3 to −3 were calculated, in a supercell of 112 atoms whose images lie 9.5 Å apart. There, at one mean-value k-point, away from Γ, VASP relaxed 33 defect structures with PBEsol, and then, with r²SCAN, the best at each charge that the defect held. A relaxation stops, often at its first step in the second functional, once it is predicted to gain under 4 meV more in the first or 8 meV in the second, and that gain is counted. One that runs out of steps may have up to 50 meV left. The size correction (after Kumagai and Oba) uses a static permittivity of 5.3 to 8.5 by axis. Of three sites it is on the one that is lowest at a charge of +3, by 0.65 and 0.68 eV in PBEsol. Its other charges were started only there, and on another site its levels may differ.", "VASP then ran HSE06 on seven of the defect's structures and on the perfect cell, with the atoms held. Those are the states that were stable in r²SCAN or might become so, with any other spin that lay lowest in PBEsol but that neither of the two could hold, and the hybrid hasn't tested any other charge. The valence-band top is the perfect cell's highest level, moved by r²SCAN's step from its k-point to the true top, and the gap of 7.3 eV is HSE06's by our DFT code.", "As the Fermi level rises through the gap, the defect's charge goes from +3 to +2, then +1, then 0, then −2. (+3/+2) lies 0.65 eV above the valence-band top and 6.62 eV below the conduction-band bottom. (+2/+1) lies 4.86 eV above the valence-band top and 2.41 eV below the conduction-band bottom. (+1/0) lies 5.02 eV above the valence-band top and 2.25 eV below the conduction-band bottom. (0/−2) lies 6.36 eV above the valence-band top and 0.91 eV below the conduction-band bottom. It takes more than one electron at once (negative U), and there the charge −1 lies 0.12 eV higher.", "Counting from the valence-band top, the study from r²SCAN's energies, in the same gap, has (+3/+2) at 1.13 eV; (+2/+1) at 4.64 eV; (+1/0) at 5.19 eV; (0/−2) at 6.33 eV.", "At a charge of +3, it has 8 O at 2.18 to 2.65 Å, where Li had 5 O at 1.94 to 2.43 Å and 1 B at 2.33 Å (of which 1 B is now 2.70 Å away), and lies 0.8 Å off the site, and one Li atom has moved 1.1 Å away from the defect's site. At a charge of +2, with one unpaired electron and 98% of the atoms' spin on one Ce, it has 8 O at 2.26 to 2.69 Å, 3 B at 2.74 Å and 1 Li at 2.74 Å, where Li had 5 O at 1.94 to 2.43 Å and 3 B at 2.33 to 2.75 Å, and lies 0.7 Å off the site, and one Li atom has moved 1.1 Å away from the defect's site. At a charge of +1, with two unpaired electrons and 82% of the atoms' spin on one Ce, it has 8 O at 2.34 to 2.72 Å, 3 B at 2.58 to 2.79 Å and 2 Li at 2.77 to 2.81 Å, where Li had 5 O at 1.94 to 2.43 Å and 3 B at 2.33 to 2.75 Å, and lies 0.7 Å off the site, and one Li atom has moved 1.0 Å away from the defect's site. At a charge of 0, with one unpaired electron and 98% of the atoms' spin on one Ce, it has 8 O at 2.31 to 2.76 Å, 3 B at 2.43 to 2.79 Å and 2 Li at 2.73 to 2.80 Å, where Li had 5 O at 1.94 to 2.43 Å and 2 B at 2.33 to 2.37 Å, and lies 0.7 Å off the site, and one Li atom has moved 0.9 Å away from the defect's site. At a charge of −2, with one unpaired electron and 97% of the atoms' spin on one Ce, it has 6 O at 2.34 to 2.70 Å, 3 B at 2.54 to 2.58 Å and 2 Li at 2.77 to 2.84 Å, where Li had 5 O at 1.94 to 2.43 Å, 3 B at 2.33 to 2.75 Å and 2 Li at 2.51 to 3.01 Å, and lies 0.4 Å off the site, and one O atom has moved 1.4 Å off its site.", "The charge +1 is stable by only 0.08 eV, which is within this method's error, so it may not be stable at all. In the study in r²SCAN, the last electron at a charge of −2 is bound hardly more deeply, if at all, than one that traps itself in the perfect crystal, which gains 1.02 eV with its self-interaction avoided. So it may belong or pass to the host, and that charge may not be stable. HSE06 often makes so wide a gap too narrow, by a few tenths of an eV or, in the widest, by over 2 eV, so levels may lie further from one edge or both than is given, and one just inside the true gap may be missed."]}, "run_times": {"this_property": ["Our DFT code, r²SCAN single point (28 atoms, 48 k-points): 10 s on 4 vCPUs (AMD EPYC).", "Our DFT code, HSE06 single point (28 atoms, 20 k-points): 38 s on 16 vCPUs (AMD EPYC).", "Our DFT code, r²SCAN single point with band energies (28 atoms, 108 k-points, bands at 4 k-points): 7 s on 16 vCPUs (AMD EPYC).", "Our DFT code, r²SCAN DFPT Γ-point phonons, permittivity and Born charges with their ground state (28 atoms, 48 k-points, further k-points of its own for the field's response): 37 s on 16 vCPUs (AMD EPYC).", "pydefect, finite-size charge corrections, 43 runs: 2 to 3 s each on 4 vCPUs, summing to 1.8 min.", "Its runs, timed or not, include those on the perfect crystal, and the semilocal search for the defect's structures."]}}